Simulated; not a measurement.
{"formula": "Si(CN2)2", "space_group": "Pn-3m", "property": "core-level binding energy in X-ray photoemission", "of": {"line": "Si 2p3/2"}, "method": {"name": "HSE06 without the valence electrons' spin–orbit coupling, with a core electron taken out of one atom in a supercell of 28 atoms, and the valence electrons relaxed (ΔSCF)", "program": "dft", "known_error": "In our tests without moments, this calculation in HSE06 missed 25 measured lines of B to Ti by 0.45 eV on average, mostly on the low side."}, "notes": ["The hole leaves the supercell charged. The DFT code adds 1.01 eV for its periodic images, with the electrons' permittivity of 2.5 that it gives in r²SCAN.", "Counted from the valence band's top, an energy tells as much of that top as of the atom's charge, and a spectrum that is counted from the Fermi level would lie higher.", "The energies are the calculation's own, with no measured line to set their scale. In the supercell, the DFT code's search for a lower state of the electrons was off. Satellites, vibrations and surfaces are left out.", "The remaining notes are on the crystal's structure and ground state.", "The gap in r²SCAN is typically 20 to 30% too narrow, by our tests."], "structure": {"origin_choice": 2, "cell": {"a": 6.641}, "sites": [["Si", "2a", 0.25, 0.25, 0.25], ["C", "4b", 0, 0, 0], ["N", "8e", 0.1043, 0.1043, 0.1043]], "relaxed_in": "r²SCAN", "starting_structure": "a calculated one from the Materials Project"}, "values": {"binding_energy_from_the_valence_band_top_eV": 100.97, "counted_from": "the valence band's top"}, "ground_state": {"method": "r²SCAN", "program": "dft", "energy_above_hull_meV_per_atom": 222, "magnetic_order": "none"}, "notes_on_the_results": {"notes": ["The same calculation in plain r²SCAN gives 103.26 eV. Part of that difference is the core's own, and alike in all of the element's crystals."]}, "run_times": {"this_property": ["HSE06 single point (14 atoms, 16 k-points): 12 s on 16 vCPUs (AMD EPYC).", "r²SCAN DFPT permittivity and Born charges with their ground state (14 atoms, 32 k-points, further k-points of its own for the field's response): 12 s on 4 vCPUs (AMD EPYC).", "pydefect, image-charge correction: 1 s on 4 vCPUs (Intel Xeon).", "HSE06 ΔSCF core-level binding energy from a ground state and a spin-polarised core-hole run (28 atoms, 2×2×2 k-mesh): 2.4 min on 16 vCPUs (AMD EPYC).", "r²SCAN single point (14 atoms, 16 k-points): 5 s on 4 vCPUs (AMD EPYC).", "r²SCAN ΔSCF core-level binding energy from a ground state and a spin-polarised core-hole run (28 atoms, 2×2×2 k-mesh): 15 s on 16 vCPUs (AMD EPYC).", "Together these used 47 vCPU-minutes."]}}